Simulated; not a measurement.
{"formula": "Cu2AuZnAl", "space_group": "P2_1/m", "property": "Bader charges", "method": {"name": "r²SCAN, with Bader's analysis of the density", "program": "our DFT code", "known_error": "In our tests on over 100 crystals, our DFT code's and VASP's mean charges of an element differed by 0.01 e in the median, and by about 0.3 e at most, in perchlorates, where our DFT code's match a calculation with all the electrons."}, "notes": ["Sites are numbered by element in the order of the structure's list, and are given only where an element's atoms differ by 0.05 e or more.", "A Bader charge is not an oxidation state: in a salt it's usually smaller, and in an alloy it also counts how the atoms share the space.", "Our own script averages the atoms' charges, and gives any maximum of the density on a bond between two like atoms of a non-metal or metalloid to those atoms.", "Electrons between the atoms, as in an electride, count as an atom's unless the density has a maximum there.", "The values leave out spin–orbit coupling."], "values": {"mean_charges_e": {"Cu": -0.22, "Au": -1.63, "Zn": 0.32, "Al": 1.75}, "charges_of_unlike_sites_e": {"Cu1": -0.13, "Cu2": -0.32}, "mean_basin_volumes_Å3": {"Cu": 13.7, "Au": 25.7, "Zn": 13.9, "Al": 8.1}}, "structure": {"cell": {"a": 6.36, "b": 3.761, "c": 6.485, "beta": 104.57}, "sites": [["Cu", "2e", 0.0069, 0.25, 0.1461], ["Cu", "2e", 0.9669, 0.25, 0.5968], ["Au", "2e", 0.6624, 0.25, 0.8129], ["Zn", "2e", 0.3275, 0.25, 0.4862], ["Al", "2e", 0.2947, 0.25, 0.9022]], "relaxed_in": "r²SCAN", "starting_structure": "a calculated one from the Alexandria database"}, "ground_state": {"method": "r²SCAN", "program": "our DFT code", "energy_above_hull_meV_per_atom": 89, "magnetic_order": "none"}, "run_times": {"this_property": ["Our DFT code, r²SCAN single point with Bader charges (10 atoms, 560 k-points): 22 s on 16 vCPUs (AMD EPYC)."]}}